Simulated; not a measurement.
{"formula": "MgGaMoO4", "space_group": "Imma", "property": "altermagnetism and spin splitting", "method": {"name": "r²SCAN+U (U = 2.7 eV on Mo)", "program": "dft", "known_error": "Its classing of a given order agreed with a second analysis for all 137 antiferromagnets in our tests, so it is as sure as the calculated order and structure."}, "notes": ["These values belong to the calculated collinear order, which may well not be the real one, and another order would have others.", "The remaining notes are on the crystal's structure and ground state.", "The gap in r²SCAN+U may be too narrow, but a U on Mo or W can also open a gap in a crystal that is really a metal.", "r²SCAN+U can choose the wrong magnetic order, or give one to a crystal that really has none."], "caution": "The crystal's structure or ground state is in some doubt; see the notes after the results.", "values": {"is_altermagnet": false, "largest_spin_moment_within_a_sphere_μB": 1.68, "best_other_order_less_best_altermagnet_meV_per_magnetic_atom": -4.0}, "structure": {"cell": {"a": 5.904, "b": 6.056, "c": 8.593}, "sites": [["Mg", "4a", 0, 0, 0], ["Ga", "4e", 0, 0.25, 0.62], ["Mo", "4c", 0.25, 0.25, 0.25], ["O", "8h", 0, 0.004, 0.7541], ["O", "8i", 0.2413, 0.25, 0.0038]], "relaxed_in": "r²SCAN+U (U = 2.7 eV on Mo)", "starting_structure": "a calculated one from the Alexandria database"}, "ground_state": {"method": "r²SCAN+U", "program": "dft", "energy_above_hull_meV_per_atom": 0, "magnetic_order": "antiferromagnetic"}, "notes_on_the_results": {"notes": ["In the calculated order, spins are opposed in all of the Mo–Mo pairs at 2.95 Å. The real crystal's pattern can be another.", "It isn't an altermagnet, since a translation takes one spin's atoms to the other's, which makes the two spins' bands the same at every k-point. Of the orders that were searched, the best altermagnet lies 4 meV per Mo higher. That compares the best order of each sort on the structure and k-points of the search's rougher runs, and so leaves out what each gains by relaxing.", "The remaining notes are on the crystal's structure and ground state.", "A U works against bonds between atoms of Mo or W, and favours moments in their place. In this crystal, atoms of Mo or W have moments, and their polyhedra share edges or faces. Not all such neighbours really bond. But if these do, their moments, their couplings and the gap may be false, and a form with shorter bonds may be more stable. An oxide may also seem much more stable than it is: of 36 with such moments, the U lowered the energy above the hull in 28, and by over 100 meV per atom in 11."]}}